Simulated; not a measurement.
{"property": "XPS core-level shifts at a defect", "host": "α-quartz SiO₂", "formula": "SiO2", "space_group": "P3_221", "defect": "a vacancy of Si", "symbol": "v_Si(-4)", "charge": -4, "series": ["Core-level shifts of the host's atoms around native defects in α-quartz SiO₂"], "method": "Every value is calculated by DFT, and not measured, in the plane-wave PAW program VASP 6.6.1. The cell has 144 sites, on a lattice from r²SCAN in our DFT code, with one mean-value k-point, a cutoff of 410 eV and the PAW files O and Si_GW. The start is the lowest state of this charge in an earlier search of many sites, shapes and spins, in r²SCAN and HSE06. Its relaxation is in the meta-GGA r²SCAN, as a closed shell. That state's bonds, charges and core levels are used to choose at most three atoms, within 5.5 Å of the defect. On that structure, r²SCAN, the screened hybrid HSE06 and the GGA PBEsol give each one's binding energy as the difference of two total energies (ΔSCF), without and with a whole core hole. Its electron leaves the cell, the valence electrons relax, and the atoms and the other core electrons are held. The hole has no spin, and there is no spin–orbit coupling. Such an energy holds a constant of the PAW file, so only its shift is given, from a reference in the same supercell. Our own code aligns each cell with the perfect one by its far atoms' core levels, and takes out the potential of a charged defect's images, as Kumagai and Oba's point charges (Phys. Rev. B 89, 195205) in the crystal's calculated static permittivity. Bader charges are from critic2, with the smooth valence density summed in the whole density's basins, so they can differ from all-electron ones. The warm-ups start from neutral atoms' density, which in a charged cell draws a harmless warning from VASP's mixer (BRMIX).", "definitions": "A positive shift is to a higher binding energy. It's that between two peaks of one sample, with one Fermi level, in the limit of few defects. A defect that moves the Fermi level also moves all the peaks together, which isn't counted. A charged defect's own potential is counted, with no screening by free carriers or by a nearby defect of the other sign. The initial-state part is from the Kohn–Sham core level in the ground state, and the screening part is the rest, which is negative where the electrons screen the hole better than at the reference. The final state is the one that an SCF with a closed shell reached, and there are no satellites, widths or intensities. Few atoms lie beside a dilute defect, so a shift doesn't show that its peak could be seen. A small v is a vacancy.", "lab_check": "This method missed its lab check, whose mark was a mean miss of 25%. On 36 shifts of a host's atom with one or two known bonds changed, r²SCAN's mean miss was 0.63 eV, or 56% of the measured shifts' mean size (59% in HSE06 and 52% in PBEsol). Of the 34 that were measured at 0.3 eV or more, it gave 33 the right sign and 1 almost no shift, but it gave the smaller shift of Si–H in silicon the wrong sign. All are lines of O, C, Si, Ge or As, so no metal's line was checked, and none was measured at a lone defect in a bulk crystal. They are of the same bond at a surface, at an interface or in a film, where its strain, screening and charge differ. Our shift was too large in 13 of the 14 where our defect was charged (mostly O–H), and too small in 15 of the 22 where it was neutral. On 6 shifts between two forms of a guest, mostly in heavily doped or implanted samples, r²SCAN's mean miss was 2.55 eV (89%), with every sign right. Most of that miss is from two shifts in SiO₂ between forms of opposite charge, which it made about 2.5 times too large.", "known_error": "In our tests in r²SCAN, a cell about twice as large moved 35 shifts at 16 charged defects by a mean 0.02 eV (1.5% of their mean size) and at most 0.08, and 12 shifts at 6 neutral ones by a mean 0.04 eV (6%) and at most 0.15, at a deep defect in silicon. A cutoff of 600 eV with harder PAW files for the light elements moved 20 shifts by a mean 0.01 eV (0.7%). Like atoms' core levels in the perfect cells differ by up to 0.04 eV, and mostly by under 0.01, so a shift of under 0.1 eV means little. Searching 61 defects again, with three times the random moves, found a lower state at 7 of their 183 stable charges (4%).", "notes": ["In r²SCAN the core levels of the atoms far from v_Si(-4) scatter by 0.31 eV, so its alignment is less sure, and any error in that moves all its shifts alike.", "In our tests on a few gas molecules, the frozen core of this PAW file for Si made Si 2p shifts about 10% larger than all-electron ΔSCF's in PySCF with bonds to F or Cl, and about 20% with bonds to O."], "lines": [{"line": "Si 2p", "atom": "Si13", "which": "the Si whose bonds the defect changes most, or one of several such, which is on or near a site of its own, 1.8 Å from the nearest part of the defect", "neighbours_in_r²SCAN": "5 O at 1.66 to 1.85 Å and 1 Si at 2.50 Å", "Bader_charge_in_r²SCAN_e": 3.21, "against": "the line of Si in the perfect crystal", "shift_eV": {"r²SCAN": -2.7, "HSE06": -2.7, "PBEsol": -2.7}, "agreement_between_methods": "The three methods agree on the sign. They span 0.00 eV, or 0% of their mean size.", "parts_in_r²SCAN_eV": {"initial_state": -2.4, "screening": -0.3}, "alignment_and_images_included_in_r²SCAN_eV": -2.36, "reference_sites_in_r²SCAN": [{"neighbours": "4 O at 1.61 to 1.62 Å", "Bader_charge_e": 3.23}]}, {"line": "O 1s", "atom": "O10", "which": "the O whose bonds the defect changes most, or one of several such, which is on or near a site of its own, 1.7 Å from the nearest part of the defect", "neighbours_in_r²SCAN": "1 Si at 1.54 Å", "Bader_charge_in_r²SCAN_e": -1.55, "against": "the line of O in the perfect crystal", "shift_eV": {"r²SCAN": -6.75, "HSE06": -6.8, "PBEsol": -6.6}, "agreement_between_methods": "The three methods agree on the sign. They span 0.20 eV, or 3% of their mean size.", "parts_in_r²SCAN_eV": {"initial_state": -6.18, "screening": -0.57}, "alignment_and_images_included_in_r²SCAN_eV": -2.66, "reference_sites_in_r²SCAN": [{"neighbours": "2 Si at 1.61 to 1.62 Å", "Bader_charge_e": -1.62}]}, {"line": "Si 2p", "atom": "Si18", "which": "of the Si at and around the defect, the one with the largest initial-state shift, which is on or near a site of its own, 3.0 Å from the nearest part of the defect", "neighbours_in_r²SCAN": "4 O at 1.54 to 1.67 Å", "Bader_charge_in_r²SCAN_e": 3.17, "against": "the line of Si in the perfect crystal", "shift_eV": {"r²SCAN": -4.3, "HSE06": -4.31, "PBEsol": -4.24}, "agreement_between_methods": "The three methods agree on the sign. They span 0.07 eV, or 2% of their mean size.", "parts_in_r²SCAN_eV": {"initial_state": -4.23, "screening": -0.07}, "alignment_and_images_included_in_r²SCAN_eV": -2.58, "reference_sites_in_r²SCAN": [{"neighbours": "4 O at 1.61 to 1.62 Å", "Bader_charge_e": 3.23}]}], "structure_in_r²SCAN": {"shape": "One Si lies between the sites, with 4 O at 1.60 to 1.63 Å. One O lies between the sites, with 2 Si at 1.60 to 1.62 Å. One O lies between the sites, with 2 Si at 1.59 to 1.84 Å. One O lies between the sites, with 2 Si at 1.61 to 1.85 Å. A 2-fold site of O is empty, 4.20 Å from the Si, 3.90 Å from the O and 2.97 Å from the O. A 4-fold site of Si is empty, 1.67 Å from the Si, 2.41 Å from the O and 5.16 Å from the O. A 4-fold site of Si is empty, 2.80 Å from the Si, 2.49 Å from the O and 2.63 Å from the O. A 2-fold site of O is empty, 1.73 Å from the Si, 1.10 Å from the O and 3.75 Å from the O. A 2-fold site of O is empty, 2.71 Å from the Si, 1.57 Å from the O and 1.44 Å from the O. Of the host's other atoms, these have drawn together: Si–Si from 3.06 to 2.50 Å.", "largest_force_eV_per_Å": 0.03, "nearest_and_most_shifted_atoms": {"columns": "atom, x, y and z (Å from the defect's middle), Bader charge (e), and initial-state shift (eV; O 1s and Si 2p) from its own site in the perfect crystal, or for one of the defect's own atoms from its reference", "rows": ["Si1 -0.511 -1.249 1.322 +3.23 -2.62", "O2 0.839 -0.802 0.583 -1.61 -2.97", "O3 1.625 1.275 -1.123 -1.60 -4.13", "O4 -2.130 2.474 -1.261 -1.59 -4.05", "Si5 1.831 0.423 0.201 +3.21 -3.17", "O6 -0.618 -2.861 1.372 -1.62 -2.53", "Si7 -2.453 2.274 -2.826 +3.19 -3.14", "O8 -0.744 -0.738 2.838 -1.62 -2.66", "O9 -1.715 -0.607 0.438 -1.61 -2.95", "O10 -0.857 -0.984 -2.365 -1.55 -6.18", "O11 1.312 -2.477 3.846 -1.56 -5.76", "Si12 2.530 1.929 -2.590 +3.25 -2.39", "Si13 -3.052 4.074 -1.196 +3.21 -2.40", "O14 -3.459 3.579 -2.797 -1.61 -3.28", "O15 -1.254 2.580 -3.901 -1.62 -2.57", "O16 1.864 3.420 -2.323 -1.61 -2.86", "Si17 1.684 -3.907 4.291 +3.18 -3.82", "Si18 0.066 -2.082 -2.916 +3.17 -4.23", "O19 3.481 2.611 -3.990 -1.60 -3.46"]}, "primitive_cell_Å": ["4.9192 0.0000 0.0000", "-2.4596 4.2602 0.0000", "0.0000 0.0000 5.4160"], "supercell_matrix": [[-2, 1, 0], [-2, -3, 0], [2, 1, 2]], "nearest_image_Å": 13}, "run_times": ["r²SCAN relaxation in VASP, with core levels, a triplet's single point and Bader charges (143 atoms): 4,708 s on 16 vCPUs (AMD EPYC).", "r²SCAN relaxation of the perfect cell in VASP, with core levels and Bader charges (144 atoms): 271 s on 16 vCPUs (Intel Xeon).", "r²SCAN single point in VASP, and its Bader charges in critic2, 2 runs (143 to 144 atoms): 191 to 196 s each on 16 vCPUs (AMD EPYC).", "r²SCAN single points without a core hole and with each, in VASP, from a semilocal warm-up, 3 runs (143 to 144 atoms): 248 to 774 s each on 16 vCPUs (AMD EPYC, Intel Xeon).", "HSE06 single point without a core hole, in VASP, from a semilocal warm-up, 2 runs (143 to 144 atoms): 608 to 1,081 s each on 16 vCPUs (AMD EPYC).", "HSE06 single point with a core hole, in VASP, from a semilocal warm-up, 5 runs (143 to 144 atoms): 545 to 1,044 s each on 16 vCPUs (AMD EPYC).", "PBEsol single points without a core hole and with each, in VASP, from a semilocal warm-up, 3 runs (143 to 144 atoms): 152 to 226 s each on 16 vCPUs (AMD EPYC, Intel Xeon).", "PBEsol single point without a core hole, in VASP, from a semilocal warm-up (144 atoms): 74 s on 16 vCPUs (Intel Xeon)."]}